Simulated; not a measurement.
{"formula": "NaAgO", "space_group": "I4/mmm", "property": "large polarons", "method": {"name": "r²SCAN, by Fröhlich's model and Feynman's solution of it, from the band masses, the Born charges and the vibrations at Γ", "program": "dft", "known_error": "In our tests on six simple semiconductors and halides, the electrons' coupling lay within 20% of the value that follows from measurements in five (listed by Devreese, arXiv:cond-mat/0004497) and was half of it in CuCl (whose measured phonon we took from memory), and holes, edges of d or f bands and compounds of Pb, Bi or Po weren't tested."}, "notes": ["Masses are in electron masses, at the polar phonons' energy from each band edge, and α is the Fröhlich coupling. The model leaves out short-range forces, which can trap a carrier whatever its α.", "Here k is in the reciprocal vectors of the cell that is given.", "The remaining notes are on the crystal's structure and ground state.", "r²SCAN puts Cu's and Ag's filled d levels too high, so such a compound's gap is typically 0.8 to 1.5 eV too narrow, and can close."], "caution": "Some of these results are doubtful; see the notes after them.", "values": {"electron_frohlich_coupling": 0.974, "electron_polaron_binding_meV": 45, "electron_polaron_mass_m_e": 0.73, "hole_frohlich_coupling": 2.37, "hole_polaron_binding_meV": 112, "hole_polaron_mass_m_e": 6.6, "mean_longitudinal_polar_phonon_meV": 46}, "structure": {"cell": {"a": 9.426, "c": 4.6}, "sites": [["Na", "8i", 0.3405, 0, 0], ["Ag", "8h", 0.3421, 0.3421, 0], ["O", "8j", 0.1903, 0.5, 0]], "relaxed_in": "r²SCAN", "starting_structure": "a measured one from the Crystallography Open Database"}, "ground_state": {"method": "r²SCAN", "program": "dft", "energy_above_hull_meV_per_atom": 0, "magnetic_order": "none"}, "notes_on_the_results": {"notes": ["ε∞ is 4.29 and ε₀ is 6.17, and 1/ε∞ − 1/ε₀, as a mean over directions, is 0.0699. The longitudinal polar modes that screen most lie between 27 and 68 meV.", "Electrons, at Γ: the conductivity mass is 0.60, and α uses ⟨√m⟩² = 0.63. Summed over the polar modes, α is 0.97, and with a mean phonon of 45 meV the length √(ħ/2mω) is 11.6 Å. The polaron is bound by 44.8 meV, and its mass is 0.73.", "Holes, at the zone-boundary point k = (1, 0, 0): the conductivity mass is 4.0, and α uses ⟨√m⟩² = 3.6. Summed over the polar modes, α is 2.37, and with a mean phonon of 46 meV the length √(ħ/2mω) is 4.8 Å. The polaron is bound by 112 meV, and its mass is 6.6. So heavy a carrier, with so short a length, may really be a small polaron, which this model doesn't describe.", "Each band within 0.12 eV of an edge is calculated out to 0.4 Å⁻¹ from it, and interpolated smoothly between the calculated directions. The conductivity mass is from the carriers' mean squared speed in those bands, by Boltzmann's weights. Their kT is set to two fifths of the phonons' energy, so that a parabolic band's current would be carried at that energy.", "For the coupling and the range of masses, a band is taken as a parabola in each direction, which understates α and the polaron's mass where it flattens further out. Where it doesn't reach the phonons' energy, the parabola is fitted where it comes nearest to that, and is rough. In the coupling, a split-off band counts by its Boltzmann factor at 300 K, or is left out if it's over 0.04 eV away and flat in some direction. A polaron's mass is the conductivity mass times the factor that Feynman's whole solution gives for the ellipsoid that best fits its band."]}, "run_times": {"this_property": ["r²SCAN DFPT Γ-point phonons, permittivity and Born charges with their ground state (12 atoms, 81 k-points, further k-points of its own for the field's response): 34 s on 16 vCPUs (AMD EPYC).", "r²SCAN single point with band energies, 2 runs (12 atoms, 45 k-points, bands at 49 k-points): 13 s each on 4 vCPUs (AMD EPYC).", "Together these used 11 vCPU-minutes."]}}